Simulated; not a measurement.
{"formula": "V7Ir6", "space_group": "R-3m", "property": "magnetic moments under pressure", "method": {"name": "r²SCAN, from cells of slightly less and more volume with the shape and atoms relaxed, at 0 K", "program": "dft", "known_error": "In our tests of r²SCAN on three strongly magnetic metals, the net moment's fall with pressure was within 12% of the measured one in two of them, but three times too small in YFe₂, and in 29 crystals whose d ln m/d ln V was 1 or more, another meta-GGA found no magnetic order in half, and typically differed by a factor of two in the rest."}, "notes": ["The values leave out spin–orbit coupling.", "The remaining notes are on the crystal's structure and ground state.", "r²SCAN can give a metal moments that are too large, or that the real one lacks, and can choose the wrong order.", "r²SCAN's large moments on V made several metals' volumes over 5% too large in our tests."], "caution": "Some of these results are doubtful; see the notes after them.", "values": {"log_moment_slope_with_log_volume": 2.88, "hydrostatic_bulk_modulus_GPa": 246}, "structure": {"cell": {"a": 5.15, "c": 24.653}, "sites": [["V", "3a", 0, 0, 0], ["V", "6c", 0, 0, 0.1632], ["V", "6c", 0, 0, 0.3549], ["V", "6c", 0, 0, 0.4566], ["Ir", "18h", 0.1635, 0.8365, 0.7461]], "relaxed_in": "r²SCAN", "starting_structure": "a guess, made by putting other elements into a known structure and scaling its cell"}, "ground_state": {"method": "r²SCAN", "program": "dft", "energy_above_hull_meV_per_atom": 258, "magnetic_order": "antiferromagnetic"}, "notes_on_the_results": {"notes": ["With 2% less and more volume (steps of 0.02 in ln V), and the shape and atoms relaxed, in the same magnetic order, the pressure changes by +5.15 and −4.68 GPa, which is a bulk modulus of 246 GPa. Each 1% of volume changes a by 0.30% and c by 0.40%.", "The integral of the spin density's size, which is 0.41 μB per atom, changes by −5.94% when squeezed and by +5.58% when stretched, so d ln m/d ln V is 2.88.", "Its elastic constants didn't settle whether the structure is mechanically stable, and these results are for it with its symmetry kept.", "The remaining notes are on the crystal's structure and ground state.", "In its magnetic order, a distortion shifts atoms by up to 0.02 Å, which is averaged out in the structure that is given."]}, "run_times": {"this_property": ["r²SCAN relaxation in a fixed cell, 7 runs (26 atoms, 240 k-points, spin-polarised): from 73 s (3 steps) to 5.3 min (5 steps) on 16 vCPUs, summing to 26 min."]}}